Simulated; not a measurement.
{"material": "ScNiGa₂ on AlGaAs₂(001)", "family": "metallic compounds on III–V and II–VI semiconductors", "design": {"semiconductor": "AlGaAs2", "face": "(001)", "contact": "ScNiGa2"}, "name": "ScNiGa₂ on AlGaAs₂(001)", "semiconductor": "AlGaAs2", "semiconductor_face": "(001)", "contact": "ScNiGa2", "contact_structure": "relaxed from COD 1522446", "contact_space_group": "Cmcm", "spin": "none, so any magnetic order is left out", "terminating_element": null, "segregated_element": null, "method": "Periodic cells of alternating semiconductor and contact, each with two interfaces and its own orientation of the contact, which takes the strain. The learned potential PET-MAD chose each cell's endings and arrangement. Our DFT code then relaxed all but the semiconductor's middle in r²SCAN (PAW, 480 eV). A barrier joins r²SCAN's Fermi level to the bulk's HSE06 band edges through the electrostatic potential in that middle, with spin–orbit coupling in the valence edge. It and the interface energy are means of the cell's two interfaces. The interface energy is against the bulk semiconductor and the strained contact, whose strain energy is the learned potential's, at the chemical potentials given, and against the pure element for any added atoms. A relaxation has settled once its forces are under 0.12 eV/Å and the next step promises under 0.03 eV, or once they are under 0.35 eV/Å and two steps have gained under 0.03 eV.", "check_against_measurements": {"summary": "This method failed its comparison with measurements on such contacts. Against 47 published barriers of cleanly laid contacts on III–V crystals, nearly all pure metals and two on an antimony-covered face, it was 0.30 eV off (root mean square), and 0.19 eV too low on average. The difference between two contacts on one crystal was 0.22 eV off, which is worse than the 0.17 eV of predicting none, though the difference between two semiconductors under one metal did beat that. These compounds, the ordered alloys and interface energies are unchecked. So these values are this method's, and aren't known to be a real contact's.", "properties": {}}, "notes": ["arsenic's chemical potential is against its layers as r²SCAN relaxed them, which lie much further apart than in grey arsenic", "every interface is clean and at 0 K; the search lets the outer 3 to 4 Å of each crystal mix, which for a reactive metal can take up most or all of the contact, as that may be only 11 Å thick", "the search is short and can miss the lowest arrangement, and the barriers have no image lowering or band bending", "the k-mesh is shifted to leave out the zone's centre, so states at a band's very edge aren't sampled; a negative barrier means that the Fermi level lies in the band, and its size is rough", "VASP supplied the band edges' small steps from the k-mesh to the true extrema, and the spin–orbit shift", "AlGaAs₂ is an ordered crystal, which stands for the alloy with equal parts", "a parent compound's calculated gap is 0.2 to 0.4 eV too narrow, so this crystal's is probably narrower than the real alloy's"], "caution": "Some of these results are doubtful; see the notes after them.", "electron_barrier_eV": 0.57, "hole_barrier_eV": 1.17, "hse06_band_gap_eV": 1.74, "interface_energy_J_per_m2": 0.46, "values_are": "means over the cells", "cells_without_a_result": 0, "barrier_standard_error_eV": 0.11, "barrier_standard_error_is": "from these cells' scatter", "chemical_potentials_against_the_elements_eV": {"Al": -0.84, "Ga": -0.46, "As": -0.42, "Sc": -0.93, "Ni": -0.93}, "cells": [{"contact_face": "(010)", "contact_strains_percent": [0.0, -6.1], "area_angstrom2": 96.7, "formula": "Al24As54Ga56Ni17Sc25", "electron_barrier_eV": 0.41, "hole_barrier_eV": 1.33, "interface_energy_J_per_m2": 0.27, "rough_electron_barriers_at_the_semiconductors_upper_and_lower_faces_from_the_field_in_its_middle_eV": [0.16, 0.67], "k_mesh": [4, 2, 1], "largest_force_eV_per_angstrom": 0.092, "relaxation_settled": true, "thickest_mixed_layer_angstrom": 1.6, "contact_atoms": 74, "contact_atoms_over_3.6_angstrom_from_the_semiconductors": 50, "structure_from_the_learned_potential": {"lattice_angstrom": [[8.029, 0.0, 0.0], [0.0, 12.044, 0.0], [2.005, 2.118, 36.179]], "species": ["Ni", "Ni", "Ni", "Ni", "Ga", "Ga", "Ga", "Ga", "Ga", "Ga", "Ga", "Ga", "Sc", "Sc", "Sc", "Sc", "Sc", "Sc", "Sc", "Sc", "As", "As", "As", "As", "As", "As", "Al", "Al", "Al", "Al", "Al", "Al", "As", "As", "As", "As", "As", "As", "Ga", "Ga", "Ga", "Ga", "Ga", "Ga", "As", "As", "As", "As", "As", "As", "Al", "Al", "Al", "Al", "Al", "Al", "As", "As", "As", "As", "As", "As", "Ga", "Ga", "Ga", "Ga", "Ga", "Ga", "As", "As", "As", "As", "As", "As", "Al", "Al", "Al", "Al", "Al", "Al", "As", "As", "As", "As", "As", "As", "Ga", "Ga", "Ga", "Ga", "Ga", "Ga", "As", "As", "As", "As", "As", "As", "Al", "Al", "Al", "Al", "Al", "Al", "As", "As", "As", "As", "As", "As", "Ga", "Ga", "Ga", "Ga", "Ga", "Ga", "Sc", "As", "As", "As", "As", "As", "As", "Sc", "Ni", "Sc", "Sc", "Sc", "Sc", "Sc", "Sc", "Sc", "Ga", "Ga", "Ga", "Ga", "Ga", "Ga", "Ga", "Ga", "Ni", "Ni", "Ni", "Ni", "Ni", "Ni", "Ni", "Ni", "Ga", "Ga", "Ga", "Ga", "Ga", "Ga", "Ga", "Ga", "Sc", "Sc", "Sc", "Sc", "Sc", "Sc", "Sc", "Sc", "Ga", "Ga", "Ga", "Ga", "Ga", "Ga", "Ga", "Ga", "Ni", "Ni", "Ni", "Ni"], "cartesian_positions_angstrom": [[8.035, 8.062, -15.12], [4.02, 8.062, -15.118], [4.022, 2.026, -14.912], [8.036, 2.028, -14.914], [6.028, 3.268, -14.486], [2.014, 3.263, -14.488], [2.013, 0.79, -14.508], [6.03, 0.796, -14.49], [6.027, 6.797, -14.444], [2.012, 6.8, -14.443], [6.028, 9.316, -14.443], [2.013, 9.32, -14.448], [4.021, 11.125, -13.788], [8.037, 11.124, -13.786], [8.036, 4.985, -13.763], [4.018, 4.986, -13.76], [4.018, 8.073, -12.578], [8.033, 8.07, -12.579], [4.02, 2.017, -12.302], [8.037, 2.017, -12.303], [6.029, 0.054, -11.645], [2.013, 3.976, -11.643], [6.027, 3.975, -11.644], [2.015, 0.053, -11.646], [2.009, 8.028, -10.999], [6.024, 8.028, -11.0], [6.026, 2.014, -9.991], [2.011, 2.014, -9.991], [2.009, 10.186, -9.916], [6.022, 5.88, -9.91], [2.007, 5.879, -9.909], [6.024, 10.184, -9.916], [4.018, 2.015, -8.574], [8.033, 2.015, -8.574], [4.017, 10.13, -8.518], [0.002, 10.13, -8.518], [4.015, 5.936, -8.513], [-0.0, 5.936, -8.513], [0.002, 8.034, -7.15], [4.016, 8.034, -7.15], [4.016, 4.013, -7.066], [8.031, 0.011, -7.07], [4.017, 0.011, -7.07], [0.002, 4.013, -7.065], [6.024, 0.023, -5.664], [6.024, 3.992, -5.661], [6.024, 8.03, -5.707], [2.01, 0.023, -5.664], [2.009, 3.992, -5.661], [2.009, 8.03, -5.707], [6.022, 10.037, -4.256], [6.022, 2.007, -4.256], [6.022, 6.022, -4.256], [2.007, 10.037, -4.256], [2.007, 2.007, -4.256], [2.007, 6.022, -4.256], [0.0, 10.037, -2.844], [0.0, 2.007, -2.844], [0.0, 6.022, -2.844], [4.015, 10.037, -2.844], [4.015, 2.007, -2.844], [4.015, 6.022, -2.844], [0.0, 0.0, -1.422], [8.029, 4.015, -1.422], [8.029, 8.029, -1.422], [4.015, 12.044, -1.422], [4.015, 4.015, -1.422], [4.015, 8.029, -1.422], [6.022, 0.0, 0.0], [6.022, 4.015, 0.0], [6.022, 8.029, 0.0], [2.007, 0.0, 0.0], [2.007, 4.015, 0.0], [2.007, 8.029, 0.0], [6.022, 10.037, 1.411], [6.022, 2.007, 1.411], [6.022, 6.022, 1.411], [2.007, 10.037, 1.411], [2.007, 2.007, 1.411], [2.007, 6.022, 1.411], [0.0, 10.037, 2.822], [0.0, 2.007, 2.822], [0.0, 6.022, 2.822], [4.015, 10.037, 2.822], [4.015, 2.007, 2.822], [4.015, 6.022, 2.822], [0.0, 0.0, 4.245], [8.029, 4.015, 4.245], [8.029, 8.029, 4.245], [4.015, 12.044, 4.245], [4.015, 4.015, 4.245], [4.015, 8.029, 4.245], [6.022, 0.04, 5.696], [6.02, 4.018, 5.715], [6.023, 7.986, 5.674], [2.008, 0.041, 5.687], [2.011, 3.993, 5.679], [2.007, 7.98, 5.692], [6.018, 10.022, 6.968], [1.996, 10.041, 6.976], [2.002, 5.956, 7.114], [6.022, 6.022, 7.135], [2.012, 2.035, 7.137], [6.02, 2.03, 7.148], [4.005, 10.015, 8.428], [8.022, 9.995, 8.452], [4.008, 6.023, 8.569], [8.029, 6.014, 8.571], [8.035, 2.051, 8.577], [4.013, 2.049, 8.606], [3.268, 8.026, 9.788], [0.737, 8.012, 9.801], [0.137, 12.006, 9.856], [3.906, 12.003, 9.886], [8.026, 4.066, 10.069], [4.014, 4.086, 10.079], [5.991, 9.711, 10.451], [6.175, 0.073, 11.528], [2.001, 4.122, 11.577], [6.027, 4.108, 11.58], [1.959, -0.004, 11.553], [7.955, 8.673, 12.092], [4.046, 8.74, 12.104], [4.001, 1.852, 12.193], [4.107, 11.156, 12.16], [0.104, 1.838, 12.303], [1.991, 6.948, 12.62], [6.012, 6.863, 12.668], [1.992, 10.203, 13.731], [6.059, 10.218, 13.857], [2.016, 4.097, 14.26], [6.028, 4.081, 14.264], [4.016, 11.959, 14.562], [4.019, 5.9, 14.614], [0.005, 5.89, 14.619], [0.023, 11.979, 14.671], [4.022, 2.406, 14.828], [8.034, 8.377, 14.79], [4.024, 8.391, 14.814], [0.01, 2.426, 14.9], [2.011, 7.135, 15.226], [2.02, 1.177, 15.231], [6.028, 7.124, 15.252], [6.029, 1.17, 15.239], [0.009, 4.232, 16.39], [0.006, 10.186, 16.229], [4.023, 4.205, 16.357], [4.025, 10.223, 16.226], [6.024, 5.404, 16.937], [6.038, 11.414, 16.787], [2.022, 5.411, 16.921], [2.009, 11.412, 16.776], [6.033, 2.92, 16.922], [6.023, 8.934, 16.837], [2.016, 2.923, 16.92], [2.022, 8.936, 16.826], [0.011, 1.126, 17.534], [0.009, 7.152, 17.52], [4.023, 1.118, 17.482], [4.022, 7.15, 17.53], [4.019, 4.152, 18.913], [4.019, 10.177, 18.878], [0.004, 4.156, 18.929], [0.006, 10.171, 18.877], [6.024, 2.394, 19.56], [6.023, 8.38, 19.532], [2.012, 2.394, 19.56], [2.012, 8.379, 19.531], [6.029, 11.969, 19.512], [6.023, 5.909, 19.584], [2.008, 11.97, 19.512], [2.013, 5.91, 19.579], [4.018, 1.147, 20.131], [4.018, 7.148, 20.167], [0.004, 1.155, 20.154], [0.003, 7.147, 20.159]]}, "structure_relaxed_in_r2scan": {"lattice_angstrom": [[8.029, 0.0, 0.0], [0.0, 12.044, 0.0], [2.008, 2.136, 36.234]], "species": ["Ni", "Ni", "Ni", "Ni", "Ga", "Ga", "Ga", "Ga", "Ga", "Ga", "Ga", "Ga", "Sc", "Sc", "Sc", "Sc", "Sc", "Sc", "Sc", "Sc", "As", "As", "As", "As", "As", "As", "Al", "Al", "Al", "Al", "Al", "Al", "As", "As", "As", "As", "As", "As", "Ga", "Ga", "Ga", "Ga", "Ga", "Ga", "As", "As", "As", "As", "As", "As", "Al", "Al", "Al", "Al", "Al", "Al", "As", "As", "As", "As", "As", "As", "Ga", "Ga", "Ga", "Ga", "Ga", "Ga", "As", "As", "As", "As", "As", "As", "Al", "Al", "Al", "Al", "Al", "Al", "As", "As", "As", "As", "As", "As", "Ga", "Ga", "Ga", "Ga", "Ga", "Ga", "As", "As", "As", "As", "As", "As", "Al", "Al", "Al", "Al", "Al", "Al", "As", "As", "As", "As", "As", "As", "Ga", "Ga", "Ga", "Ga", "Ga", "Ga", "Sc", "As", "As", "As", "As", "As", "As", "Sc", "Ni", "Sc", "Sc", "Sc", "Sc", "Sc", "Sc", "Sc", "Ga", "Ga", "Ga", "Ga", "Ga", "Ga", "Ga", "Ga", "Ni", "Ni", "Ni", "Ni", "Ni", "Ni", "Ni", "Ni", "Ga", "Ga", "Ga", "Ga", "Ga", "Ga", "Ga", "Ga", "Sc", "Sc", "Sc", "Sc", "Sc", "Sc", "Sc", "Sc", "Ga", "Ga", "Ga", "Ga", "Ga", "Ga", "Ga", "Ga", "Ni", "Ni", "Ni", "Ni"], "cartesian_positions_angstrom": [[8.035, 8.057, -15.159], [4.019, 8.057, -15.161], [4.019, 2.016, -14.935], [8.033, 2.017, -14.939], [6.026, 3.262, -14.562], [2.011, 3.256, -14.56], [2.011, 0.777, -14.587], [6.026, 0.786, -14.563], [6.027, 6.767, -14.447], [2.012, 6.772, -14.448], [6.027, 9.326, -14.444], [2.012, 9.329, -14.456], [4.018, 11.132, -13.78], [8.035, 11.132, -13.78], [8.036, 4.956, -13.765], [4.016, 4.956, -13.765], [4.019, 8.05, -12.625], [8.031, 8.05, -12.625], [4.017, 2.018, -12.342], [8.034, 2.019, -12.344], [6.024, 0.035, -11.611], [2.009, 4.0, -11.599], [6.024, 4.0, -11.601], [2.01, 0.035, -11.611], [2.01, 8.034, -10.987], [6.025, 8.033, -10.985], [6.024, 2.018, -9.991], [2.009, 2.017, -9.989], [2.009, 10.186, -9.905], [6.023, 5.885, -9.896], [2.008, 5.887, -9.896], [6.023, 10.185, -9.905], [4.017, 2.01, -8.555], [8.031, 2.01, -8.554], [4.016, 10.123, -8.491], [0.001, 10.123, -8.491], [4.016, 5.949, -8.484], [0.001, 5.949, -8.485], [0.001, 8.036, -7.148], [4.016, 8.036, -7.148], [4.016, 4.002, -7.069], [8.031, 0.019, -7.069], [4.016, 0.019, -7.07], [0.001, 4.003, -7.069], [6.023, 0.022, -5.651], [6.023, 3.994, -5.651], [6.023, 8.031, -5.691], [2.009, 0.022, -5.651], [2.008, 3.994, -5.651], [2.008, 8.031, -5.691], [6.022, 10.037, -4.256], [6.022, 2.007, -4.256], [6.022, 6.022, -4.256], [2.007, 10.037, -4.256], [2.007, 2.007, -4.256], [2.007, 6.022, -4.256], [0.0, 10.037, -2.844], [0.0, 2.007, -2.844], [0.0, 6.022, -2.844], [4.015, 10.037, -2.844], [4.015, 2.007, -2.844], [4.015, 6.022, -2.844], [0.0, 0.0, -1.422], [8.029, 4.015, -1.422], [8.029, 8.029, -1.422], [4.015, 12.044, -1.422], [4.015, 4.015, -1.422], [4.015, 8.029, -1.422], [6.022, 0.0, 0.0], [6.022, 4.015, 0.0], [6.022, 8.029, 0.0], [2.007, 0.0, 0.0], [2.007, 4.015, 0.0], [2.007, 8.029, 0.0], [6.022, 10.037, 1.411], [6.022, 2.007, 1.411], [6.022, 6.022, 1.411], [2.007, 10.037, 1.411], [2.007, 2.007, 1.411], [2.007, 6.022, 1.411], [0.0, 10.037, 2.822], [0.0, 2.007, 2.822], [0.0, 6.022, 2.822], [4.015, 10.037, 2.822], [4.015, 2.007, 2.822], [4.015, 6.022, 2.822], [0.0, 0.0, 4.245], [8.029, 4.015, 4.245], [8.029, 8.029, 4.245], [4.015, 12.044, 4.245], [4.015, 4.015, 4.245], [4.015, 8.029, 4.245], [6.023, 0.038, 5.674], [6.019, 4.018, 5.696], [6.024, 7.984, 5.652], [2.008, 0.043, 5.665], [2.011, 3.985, 5.659], [2.005, 7.98, 5.674], [6.027, 10.018, 6.965], [2.003, 10.041, 6.973], [2.002, 5.95, 7.108], [6.028, 6.022, 7.141], [2.013, 2.025, 7.146], [6.022, 2.024, 7.151], [4.018, 9.996, 8.392], [8.028, 9.988, 8.418], [4.006, 6.016, 8.541], [8.039, 6.008, 8.549], [8.034, 2.044, 8.554], [4.016, 2.027, 8.592], [3.279, 8.034, 9.787], [0.757, 8.021, 9.791], [0.126, 12.002, 9.851], [3.894, 11.973, 9.866], [8.025, 4.06, 10.063], [4.01, 4.088, 10.065], [6.018, 9.716, 10.457], [6.167, 0.055, 11.528], [1.997, 4.14, 11.55], [6.022, 4.116, 11.549], [1.966, -0.009, 11.538], [7.959, 8.66, 12.065], [4.049, 8.731, 12.092], [3.993, 1.858, 12.222], [4.105, 11.155, 12.123], [0.109, 1.765, 12.388], [1.996, 6.912, 12.648], [6.002, 6.852, 12.675], [1.979, 10.221, 13.712], [6.064, 10.232, 13.875], [2.008, 4.093, 14.229], [6.028, 4.081, 14.228], [4.009, 11.967, 14.549], [4.012, 5.907, 14.608], [0.001, 5.9, 14.607], [0.023, 11.978, 14.711], [4.021, 2.423, 14.842], [8.038, 8.381, 14.825], [4.013, 8.401, 14.832], [0.002, 2.445, 14.945], [2.009, 7.153, 15.257], [2.019, 1.182, 15.213], [6.023, 7.145, 15.267], [6.022, 1.168, 15.226], [0.005, 4.267, 16.378], [0.004, 10.186, 16.275], [4.019, 4.226, 16.343], [4.021, 10.24, 16.232], [6.018, 5.416, 16.939], [6.035, 11.428, 16.798], [2.021, 5.419, 16.933], [2.005, 11.431, 16.778], [6.031, 2.929, 16.915], [6.014, 8.952, 16.876], [2.008, 2.931, 16.913], [2.026, 8.959, 16.868], [0.008, 1.14, 17.563], [0.006, 7.16, 17.547], [4.017, 1.136, 17.501], [4.016, 7.158, 17.559], [4.019, 4.168, 18.889], [4.018, 10.184, 18.933], [0.005, 4.172, 18.907], [0.005, 10.174, 18.946], [6.026, 2.403, 19.57], [6.022, 8.386, 19.571], [2.012, 2.401, 19.57], [2.016, 8.386, 19.572], [6.03, 11.978, 19.539], [6.023, 5.917, 19.596], [2.008, 11.978, 19.54], [2.015, 5.919, 19.594], [4.02, 1.144, 20.137], [4.019, 7.165, 20.179], [0.004, 1.153, 20.17], [0.004, 7.166, 20.168]]}}, {"contact_face": "(021)", "contact_strains_percent": [6.1, -5.2], "area_angstrom2": 96.7, "formula": "Al23As55Ga61Ni18Sc24", "electron_barrier_eV": 0.79, "hole_barrier_eV": 0.95, "interface_energy_J_per_m2": 0.34, "k_mesh": [4, 2, 1], "largest_force_eV_per_angstrom": 0.068, "relaxation_settled": true, "thickest_mixed_layer_angstrom": 1.4, "contact_atoms": 78, "contact_atoms_over_3.6_angstrom_from_the_semiconductors": 48, "structure_from_the_learned_potential": {"lattice_angstrom": [[-8.029, 0.0, 0.0], [-4.015, -12.044, 0.0], [1.929, 4.553, 37.074]], "species": ["Ga", "Ga", "Ga", "Ga", "Ga", "Ga", "Ni", "Ni", "Ni", "Ni", "Ga", "Ga", "Ga", "Ga", "Ni", "Ga", "Ni", "Ga", "Sc", "Sc", "Sc", "Sc", "Sc", "As", "As", "As", "As", "As", "As", "As", "Sc", "Al", "Al", "Al", "Al", "Al", "As", "As", "As", "As", "As", "As", "Ga", "Ga", "Ga", "Ga", "Ga", "Ga", "As", "As", "As", "As", "As", "As", "Al", "Al", "Al", "Al", "Al", "Al", "As", "As", "As", "As", "As", "As", "Ga", "Ga", "Ga", "Ga", "Ga", "Ga", "As", "As", "As", "As", "As", "As", "Al", "Al", "Al", "Al", "Al", "Al", "As", "As", "As", "As", "As", "As", "Ga", "Ga", "Ga", "Ga", "Ga", "Ga", "As", "As", "As", "As", "As", "As", "Al", "Al", "Al", "Al", "Al", "Al", "As", "As", "As", "As", "As", "As", "Ga", "Ga", "Ga", "Ga", "Ga", "Ga", "Ga", "As", "As", "As", "As", "As", "As", "Sc", "Sc", "Sc", "Sc", "Sc", "Sc", "Ga", "Ni", "Ga", "Ga", "Ga", "Ga", "Ni", "Ga", "Ni", "Ni", "Ni", "Ni", "Ga", "Ga", "Ga", "Ga", "Ga", "Ga", "Sc", "Sc", "Sc", "Sc", "Sc", "Sc", "Ga", "Ga", "Ga", "Ga", "Ga", "Ga", "Ni", "Ni", "Ni", "Ni", "Ni", "Ni", "Ga", "Ga", "Ga", "Ga", "Ga", "Ga", "Sc", "Sc", "Sc", "Sc", "Sc", "Sc"], "cartesian_positions_angstrom": [[-4.187, -0.984, -15.552], [-2.887, -4.979, -15.478], [-9.624, -8.984, -15.468], [-8.017, -2.087, -15.364], [-6.759, -6.048, -15.316], [-5.433, -10.033, -15.283], [-7.734, -10.622, -15.284], [-2.305, -2.626, -15.206], [-9.071, -6.615, -15.131], [-3.994, -11.965, -14.234], [-2.277, -0.391, -14.033], [-7.632, -8.504, -14.02], [-8.965, -4.376, -14.005], [-6.061, -1.442, -14.008], [-5.392, -7.833, -13.938], [-4.805, -5.466, -13.935], [-6.633, -3.844, -13.898], [-3.518, -9.557, -13.823], [-9.128, -11.014, -13.127], [-2.654, -6.966, -13.02], [-3.838, -2.958, -13.03], [-7.376, -6.169, -12.377], [-8.278, -2.074, -12.322], [-4.258, -11.331, -11.998], [-3.07, -0.552, -11.637], [-5.014, -7.572, -11.586], [-1.964, -4.336, -11.517], [-6.036, -3.795, -11.499], [-8.972, -8.306, -11.367], [-10.137, -11.98, -10.954], [-6.234, -9.828, -10.7], [-5.706, -5.796, -9.974], [-2.326, -2.283, -9.98], [-9.818, -6.258, -9.911], [-6.196, -2.051, -9.768], [-9.98, -9.915, -9.625], [-4.206, -9.906, -8.677], [-7.792, -6.036, -8.567], [-8.292, -2.001, -8.568], [-3.808, -6.013, -8.481], [-7.855, -10.075, -8.496], [-4.165, -2.06, -8.411], [-4.102, -11.916, -7.202], [-8.048, -4.028, -7.137], [-7.944, -8.065, -7.095], [-4.01, -8.064, -7.093], [-8.043, -12.009, -7.042], [-3.99, -4.05, -7.008], [-9.999, -8.026, -5.699], [-1.974, -4.021, -5.649], [-5.983, -8.02, -5.641], [-6.046, -4.02, -5.676], [-10.11, -12.042, -5.717], [-6.025, -12.046, -5.661], [-10.037, -10.037, -4.256], [-2.007, -6.022, -4.256], [-6.022, -10.037, -4.256], [-6.022, -6.022, -4.256], [-6.022, -2.007, -4.256], [-2.007, -2.007, -4.256], [-8.029, -10.037, -2.844], [-8.029, -6.022, -2.844], [-4.015, -10.037, -2.844], [-4.015, -6.022, -2.844], [-4.015, -2.007, -2.844], [-8.029, -2.007, -2.844], [-8.029, -8.029, -1.422], [-8.029, -4.015, -1.422], [-4.015, -8.029, -1.422], [-4.015, -4.015, -1.422], [-8.029, -12.044, -1.422], [0.0, 0.0, -1.422], [-10.037, -8.029, 0.0], [-2.007, -4.015, 0.0], [-6.022, -8.029, 0.0], [-6.022, -4.015, 0.0], [-10.037, -12.044, 0.0], [-6.022, -12.044, 0.0], [-10.037, -10.037, 1.411], [-2.007, -6.022, 1.411], [-6.022, -10.037, 1.411], [-6.022, -6.022, 1.411], [-6.022, -2.007, 1.411], [-2.007, -2.007, 1.411], [-8.029, -10.037, 2.822], [-8.029, -6.022, 2.822], [-4.015, -10.037, 2.822], [-4.015, -6.022, 2.822], [-4.015, -2.007, 2.822], [-8.029, -2.007, 2.822], [-8.029, -8.029, 4.245], [-8.029, -4.015, 4.245], [-4.015, -8.029, 4.245], [-4.015, -4.015, 4.245], [-8.029, -12.044, 4.245], [0.0, 0.0, 4.245], [-10.029, -8.042, 5.707], [-2.005, -4.03, 5.689], [-6.029, -8.047, 5.705], [-6.024, -4.002, 5.636], [-10.037, -11.989, 5.679], [-6.02, -12.084, 5.653], [-5.998, -1.982, 6.999], [-6.041, -5.978, 7.056], [-6.045, -10.114, 7.073], [-2.011, -2.019, 7.09], [-10.011, -6.037, 7.107], [-10.059, -10.017, 7.169], [-7.96, -2.066, 8.432], [-4.022, -6.013, 8.456], [-4.057, -1.979, 8.463], [-8.014, -10.095, 8.575], [-8.004, -6.007, 8.566], [-4.094, -10.092, 8.575], [-4.759, -7.982, 9.721], [-7.271, -8.057, 9.748], [-3.871, -4.001, 9.823], [-8.048, -0.146, 9.912], [-7.869, -4.001, 10.007], [-4.117, -0.07, 10.046], [-2.007, -3.518, 11.295], [-2.028, -0.739, 11.46], [-5.672, -4.08, 11.536], [-6.23, -0.008, 11.622], [-3.726, -8.022, 11.949], [-7.515, -9.343, 11.994], [-8.833, -5.789, 12.152], [-6.384, -6.756, 12.464], [-5.11, -10.444, 12.52], [-7.771, -2.522, 12.547], [-4.554, -1.703, 13.085], [-9.904, -9.67, 13.185], [-3.236, -5.628, 13.196], [-2.245, -3.149, 13.943], [-1.778, -0.716, 13.924], [-7.655, -11.192, 14.014], [-8.948, -7.194, 14.183], [-6.064, -4.298, 14.141], [-7.477, -0.201, 14.159], [-7.04, -8.776, 14.262], [-4.74, -8.253, 14.264], [-8.352, -4.759, 14.276], [-6.057, -2.03, 15.239], [-3.382, -10.076, 15.355], [-4.708, -6.031, 15.348], [-5.704, -10.666, 15.463], [-8.392, -2.582, 15.475], [-7.004, -6.606, 15.531], [-4.14, -3.659, 15.585], [-9.534, -11.701, 15.624], [-2.822, -7.67, 15.718], [-3.132, -1.176, 16.286], [-8.5, -9.21, 16.399], [-1.824, -5.143, 16.408], [-5.299, -8.335, 17.082], [-6.633, -4.284, 17.064], [-7.978, -0.285, 17.113], [-5.648, -1.789, 17.703], [-10.997, -9.815, 17.754], [-4.3, -5.81, 17.745], [-6.718, -10.928, 17.912], [-8.062, -6.863, 17.908], [-1.408, -2.818, 17.939], [-9.055, -11.467, 18.001], [-10.376, -7.43, 18.075], [-3.725, -3.416, 17.986], [-1.431, -0.67, 19.226], [-6.78, -8.725, 19.159], [-8.134, -4.683, 19.185], [-3.759, -1.257, 19.277], [-9.098, -9.306, 19.286], [-2.445, -5.236, 19.316], [-4.84, -10.328, 19.471], [-6.166, -6.335, 19.42], [-7.534, -2.315, 19.493], [-5.194, -3.817, 20.115], [-10.537, -11.864, 20.104], [-3.823, -7.813, 20.191], [-7.346, -10.976, 20.828], [-8.634, -6.946, 20.765], [-2.012, -2.955, 20.888]]}, "structure_relaxed_in_r2scan": {"lattice_angstrom": [[-8.029, 0.0, 0.0], [-4.015, -12.044, 0.0], [1.9, 4.527, 37.038]], "species": ["Ga", "Ga", "Ga", "Ga", "Ga", "Ga", "Ni", "Ni", "Ni", "Ni", "Ga", "Ga", "Ga", "Ga", "Ni", "Ga", "Ni", "Ga", "Sc", "Sc", "Sc", "Sc", "Sc", "As", "As", "As", "As", "As", "As", "As", "Sc", "Al", "Al", "Al", "Al", "Al", "As", "As", "As", "As", "As", "As", "Ga", "Ga", "Ga", "Ga", "Ga", "Ga", "As", "As", "As", "As", "As", "As", "Al", "Al", "Al", "Al", "Al", "Al", "As", "As", "As", "As", "As", "As", "Ga", "Ga", "Ga", "Ga", "Ga", "Ga", "As", "As", "As", "As", "As", "As", "Al", "Al", "Al", "Al", "Al", "Al", "As", "As", "As", "As", "As", "As", "Ga", "Ga", "Ga", "Ga", "Ga", "Ga", "As", "As", "As", "As", "As", "As", "Al", "Al", "Al", "Al", "Al", "Al", "As", "As", "As", "As", "As", "As", "Ga", "Ga", "Ga", "Ga", "Ga", "Ga", "Ga", "As", "As", "As", "As", "As", "As", "Sc", "Sc", "Sc", "Sc", "Sc", "Sc", "Ga", "Ni", "Ga", "Ga", "Ga", "Ga", "Ni", "Ga", "Ni", "Ni", "Ni", "Ni", "Ga", "Ga", "Ga", "Ga", "Ga", "Ga", "Sc", "Sc", "Sc", "Sc", "Sc", "Sc", "Ga", "Ga", "Ga", "Ga", "Ga", "Ga", "Ni", "Ni", "Ni", "Ni", "Ni", "Ni", "Ga", "Ga", "Ga", "Ga", "Ga", "Ga", "Sc", "Sc", "Sc", "Sc", "Sc", "Sc"], "cartesian_positions_angstrom": [[-4.189, -0.977, -15.544], [-2.88, -4.976, -15.45], [-9.603, -8.975, -15.466], [-8.015, -2.083, -15.371], [-6.729, -6.046, -15.334], [-5.41, -10.032, -15.306], [-7.718, -10.638, -15.265], [-2.316, -2.622, -15.219], [-9.052, -6.603, -15.096], [-4.015, -11.956, -14.262], [-2.288, -0.402, -14.027], [-7.603, -8.528, -14.053], [-8.99, -4.339, -13.993], [-6.064, -1.454, -14.016], [-5.386, -7.809, -13.914], [-4.819, -5.432, -13.911], [-6.658, -3.842, -13.872], [-3.502, -9.532, -13.857], [-9.168, -11.055, -13.141], [-2.691, -6.941, -13.009], [-3.835, -2.948, -13.022], [-7.394, -6.204, -12.422], [-8.248, -2.011, -12.346], [-4.208, -11.219, -12.053], [-3.075, -0.557, -11.636], [-5.036, -7.6, -11.577], [-1.965, -4.328, -11.508], [-6.075, -3.821, -11.525], [-9.04, -8.287, -11.339], [-10.181, -11.985, -10.94], [-6.222, -9.857, -10.691], [-5.717, -5.82, -9.996], [-2.32, -2.268, -10.007], [-9.808, -6.24, -9.915], [-6.193, -2.078, -9.785], [-9.973, -9.926, -9.633], [-4.202, -9.917, -8.67], [-7.793, -6.038, -8.556], [-8.29, -2.014, -8.562], [-3.817, -6.014, -8.489], [-7.856, -10.075, -8.481], [-4.154, -2.079, -8.421], [-4.098, -11.935, -7.209], [-8.047, -4.031, -7.132], [-7.945, -8.061, -7.095], [-4.021, -8.059, -7.1], [-8.042, -12.031, -7.051], [-3.99, -4.059, -7.009], [-10.005, -8.028, -5.701], [-1.976, -4.021, -5.644], [-5.986, -8.019, -5.637], [-6.046, -4.021, -5.671], [-10.108, -12.044, -5.716], [-6.024, -12.049, -5.664], [-10.037, -10.037, -4.256], [-2.007, -6.022, -4.256], [-6.022, -10.037, -4.256], [-6.022, -6.022, -4.256], [-6.022, -2.007, -4.256], [-2.007, -2.007, -4.256], [-8.029, -10.037, -2.844], [-8.029, -6.022, -2.844], [-4.015, -10.037, -2.844], [-4.015, -6.022, -2.844], [-4.015, -2.007, -2.844], [-8.029, -2.007, -2.844], [-8.029, -8.029, -1.422], [-8.029, -4.015, -1.422], [-4.015, -8.029, -1.422], [-4.015, -4.015, -1.422], [-8.029, -12.044, -1.422], [0.0, 0.0, -1.422], [-10.037, -8.029, 0.0], [-2.007, -4.015, 0.0], [-6.022, -8.029, 0.0], [-6.022, -4.015, 0.0], [-10.037, -12.044, 0.0], [-6.022, -12.044, 0.0], [-10.037, -10.037, 1.411], [-2.007, -6.022, 1.411], [-6.022, -10.037, 1.411], [-6.022, -6.022, 1.411], [-6.022, -2.007, 1.411], [-2.007, -2.007, 1.411], [-8.029, -10.037, 2.822], [-8.029, -6.022, 2.822], [-4.015, -10.037, 2.822], [-4.015, -6.022, 2.822], [-4.015, -2.007, 2.822], [-8.029, -2.007, 2.822], [-8.029, -8.029, 4.245], [-8.029, -4.015, 4.245], [-4.015, -8.029, 4.245], [-4.015, -4.015, 4.245], [-8.029, -12.044, 4.245], [0.0, 0.0, 4.245], [-10.033, -8.038, 5.695], [-2.008, -4.022, 5.675], [-6.031, -8.04, 5.696], [-6.026, -3.992, 5.636], [-10.04, -11.982, 5.669], [-6.022, -12.073, 5.646], [-6.01, -1.968, 7.016], [-6.045, -5.972, 7.065], [-6.061, -10.104, 7.081], [-2.014, -2.011, 7.092], [-10.02, -6.027, 7.104], [-10.068, -10.014, 7.173], [-7.98, -2.044, 8.45], [-4.024, -6.008, 8.449], [-4.057, -1.963, 8.466], [-8.031, -10.064, 8.579], [-8.025, -5.983, 8.553], [-4.105, -10.073, 8.578], [-4.781, -7.966, 9.737], [-7.313, -8.019, 9.808], [-3.861, -3.998, 9.825], [-8.077, -0.122, 9.942], [-7.867, -3.995, 10.02], [-4.114, -0.047, 10.061], [-2.004, -3.549, 11.323], [-2.053, -0.781, 11.482], [-5.672, -4.076, 11.506], [-6.241, -0.003, 11.626], [-3.711, -8.013, 11.931], [-7.447, -9.414, 12.005], [-8.815, -5.86, 12.144], [-6.361, -6.772, 12.473], [-5.05, -10.428, 12.525], [-7.74, -2.487, 12.568], [-4.523, -1.712, 13.117], [-9.865, -9.629, 13.164], [-3.198, -5.643, 13.235], [-2.205, -3.14, 13.938], [-1.748, -0.693, 13.873], [-7.63, -11.173, 14.013], [-8.929, -7.187, 14.204], [-6.05, -4.319, 14.129], [-7.465, -0.192, 14.19], [-7.027, -8.776, 14.266], [-4.723, -8.257, 14.264], [-8.337, -4.77, 14.252], [-6.05, -2.031, 15.244], [-3.358, -10.08, 15.342], [-4.701, -6.034, 15.35], [-5.688, -10.669, 15.465], [-8.372, -2.609, 15.487], [-6.997, -6.612, 15.544], [-4.122, -3.659, 15.539], [-9.519, -11.704, 15.594], [-2.815, -7.674, 15.707], [-3.13, -1.182, 16.275], [-8.499, -9.2, 16.392], [-1.806, -5.15, 16.383], [-5.295, -8.348, 17.071], [-6.62, -4.296, 17.06], [-7.986, -0.291, 17.118], [-5.647, -1.806, 17.698], [-10.994, -9.83, 17.742], [-4.283, -5.826, 17.731], [-6.729, -10.939, 17.9], [-8.077, -6.864, 17.904], [-1.414, -2.83, 17.93], [-9.068, -11.496, 17.965], [-10.384, -7.453, 18.07], [-3.731, -3.429, 17.949], [-1.429, -0.685, 19.228], [-6.786, -8.736, 19.122], [-8.122, -4.69, 19.173], [-3.758, -1.275, 19.254], [-9.101, -9.341, 19.262], [-2.434, -5.241, 19.282], [-4.849, -10.344, 19.433], [-6.178, -6.351, 19.398], [-7.546, -2.327, 19.483], [-5.195, -3.832, 20.08], [-10.545, -11.88, 20.078], [-3.843, -7.834, 20.168], [-7.348, -10.984, 20.824], [-8.654, -6.977, 20.752], [-2.033, -2.969, 20.887]]}}, {"contact_face": "(001)", "contact_strains_percent": [5.0, -3.5], "area_angstrom2": 96.7, "formula": "Al24As54Ga64Ni22Sc27", "electron_barrier_eV": 0.51, "hole_barrier_eV": 1.23, "interface_energy_J_per_m2": 0.79, "rough_electron_barriers_at_the_semiconductors_upper_and_lower_faces_from_the_field_in_its_middle_eV": [0.39, 0.63], "k_mesh": [4, 2, 1], "largest_force_eV_per_angstrom": 0.049, "relaxation_settled": true, "thickest_mixed_layer_angstrom": 0.6, "contact_atoms": 89, "contact_atoms_over_3.6_angstrom_from_the_semiconductors": 61, "structure_from_the_learned_potential": {"lattice_angstrom": [[8.029, 0.0, 0.0], [0.0, 12.044, 0.0], [-3.547, -5.943, 38.911]], "species": ["Sc", "Sc", "Ni", "Sc", "Ni", "Ni", "Sc", "Ni", "Ni", "Sc", "Ga", "Ga", "Ga", "Ga", "Ga", "Ga", "Ga", "Ga", "Ga", "Ga", "Sc", "Sc", "Sc", "Sc", "Ni", "Ni", "Ni", "Sc", "Sc", "As", "As", "As", "As", "As", "As", "Al", "Al", "Al", "Al", "Al", "Al", "As", "As", "As", "As", "As", "As", "Ga", "Ga", "Ga", "Ga", "Ga", "Ga", "As", "As", "As", "As", "As", "As", "Al", "Al", "Al", "Al", "Al", "Al", "As", "As", "As", "As", "As", "As", "Ga", "Ga", "Ga", "Ga", "Ga", "Ga", "As", "As", "As", "As", "As", "As", "Al", "Al", "Al", "Al", "Al", "Al", "As", "As", "As", "As", "As", "As", "Ga", "Ga", "Ga", "Ga", "Ga", "Ga", "As", "As", "As", "As", "As", "As", "Al", "Al", "Al", "Al", "Al", "Al", "As", "As", "As", "As", "As", "As", "Ga", "Ga", "Ga", "Ga", "Ga", "Ga", "As", "Sc", "As", "As", "As", "As", "As", "Sc", "Sc", "Sc", "Ni", "Sc", "Sc", "Ni", "Ni", "Ni", "Ga", "Ga", "Ga", "Ga", "Ga", "Ga", "Ga", "Ga", "Ga", "Ga", "Ni", "Sc", "Ni", "Sc", "Sc", "Sc", "Ni", "Ni", "Ni", "Sc", "Ga", "Ga", "Ga", "Ga", "Ga", "Ga", "Ga", "Ga", "Ga", "Ga", "Sc", "Sc", "Sc", "Sc", "Sc", "Ni", "Ni", "Ni", "Ni", "Ni", "Ga", "Ga", "Ga", "Ga", "Ga", "Ga", "Ga", "Ga", "Ga", "Ga"], "cartesian_positions_angstrom": [[1.743, 6.673, -16.319], [3.23, 11.528, -16.295], [6.685, 6.269, -16.306], [6.494, 9.105, -16.281], [0.221, 11.116, -16.255], [3.47, 8.777, -16.289], [4.885, 4.228, -16.19], [5.053, 1.489, -16.156], [1.857, 3.921, -16.11], [8.038, 1.832, -16.095], [4.752, 7.127, -15.18], [1.452, 9.33, -14.934], [6.251, 11.729, -14.881], [3.077, 2.267, -14.816], [7.896, 4.654, -14.835], [7.731, 7.333, -14.42], [1.246, 12.022, -14.284], [4.441, 9.921, -14.287], [2.807, 5.101, -14.175], [6.04, 2.472, -14.098], [5.731, 5.592, -13.266], [3.245, 7.776, -13.126], [0.883, 2.749, -12.99], [4.088, 0.45, -13.001], [7.382, 0.608, -12.97], [4.155, 3.486, -12.928], [2.336, 10.296, -12.891], [7.441, 9.7, -12.845], [0.37, 6.005, -12.033], [1.569, 0.218, -11.602], [5.716, 7.809, -11.5], [6.287, 3.806, -11.43], [2.412, 4.202, -11.369], [5.936, 11.808, -11.3], [1.511, 8.352, -11.315], [2.101, 2.116, -9.958], [6.164, 1.832, -9.956], [6.008, 5.903, -9.947], [1.821, 10.311, -9.93], [5.884, 9.799, -9.92], [2.216, 6.236, -9.852], [0.071, 6.01, -8.611], [4.111, 1.99, -8.572], [3.881, 10.07, -8.555], [0.1, 1.979, -8.524], [7.892, 10.053, -8.49], [4.121, 6.048, -8.409], [0.032, 3.999, -7.13], [0.011, 8.034, -7.125], [4.004, 0.015, -7.104], [4.026, 3.966, -7.08], [7.995, 12.046, -7.055], [3.999, 8.099, -7.051], [5.991, 0.01, -5.659], [6.052, 4.017, -5.691], [6.037, 8.039, -5.683], [2.002, -0.006, -5.676], [2.014, 4.009, -5.678], [1.989, 8.022, -5.667], [6.022, 10.037, -4.256], [6.022, 2.007, -4.256], [6.022, 6.022, -4.256], [2.007, 10.037, -4.256], [2.007, 2.007, -4.256], [2.007, 6.022, -4.256], [0.0, 10.037, -2.844], [0.0, 2.007, -2.844], [0.0, 6.022, -2.844], [4.015, 10.037, -2.844], [4.015, 2.007, -2.844], [4.015, 6.022, -2.844], [0.0, 0.0, -1.422], [8.029, 4.015, -1.422], [8.029, 8.029, -1.422], [4.015, 12.044, -1.422], [4.015, 4.015, -1.422], [4.015, 8.029, -1.422], [6.022, 0.0, 0.0], [6.022, 4.015, 0.0], [6.022, 8.029, 0.0], [2.007, 0.0, 0.0], [2.007, 4.015, 0.0], [2.007, 8.029, 0.0], [6.022, 10.037, 1.411], [6.022, 2.007, 1.411], [6.022, 6.022, 1.411], [2.007, 10.037, 1.411], [2.007, 2.007, 1.411], [2.007, 6.022, 1.411], [0.0, 10.037, 2.822], [0.0, 2.007, 2.822], [0.0, 6.022, 2.822], [4.015, 10.037, 2.822], [4.015, 2.007, 2.822], [4.015, 6.022, 2.822], [0.0, 0.0, 4.245], [8.029, 4.015, 4.245], [8.029, 8.029, 4.245], [4.015, 12.044, 4.245], [4.015, 4.015, 4.245], [4.015, 8.029, 4.245], [6.022, -0.002, 5.692], [6.023, 4.023, 5.706], [6.036, 8.024, 5.697], [2.01, -0.007, 5.691], [2.005, 4.044, 5.688], [1.996, 7.982, 5.669], [1.976, 9.983, 7.028], [2.008, 2.033, 7.047], [6.044, 2.005, 7.084], [6.068, 10.035, 7.087], [6.041, 6.03, 7.117], [1.964, 6.025, 7.134], [3.99, 9.828, 8.422], [0.034, 2.071, 8.488], [4.008, 2.042, 8.498], [4.006, 6.027, 8.541], [0.041, 10.056, 8.55], [8.002, 6.034, 8.633], [3.868, 11.874, 9.619], [0.195, 0.107, 9.888], [3.993, 4.123, 10.01], [0.005, 3.989, 10.016], [7.904, 8.054, 10.025], [3.978, 7.926, 10.066], [6.033, 11.921, 11.093], [4.096, 1.66, 11.471], [6.066, 3.768, 11.521], [1.983, 4.0, 11.537], [1.967, 8.219, 11.597], [5.873, 8.032, 11.678], [1.767, 0.118, 11.848], [3.924, 10.229, 11.97], [7.815, 10.073, 12.053], [7.225, 1.737, 13.057], [2.065, 2.159, 13.066], [0.752, 6.305, 13.048], [4.013, 4.3, 13.313], [5.554, 11.758, 13.329], [6.809, 4.669, 13.564], [5.476, 9.066, 13.855], [5.819, 6.688, 14.159], [2.793, 8.523, 14.191], [4.114, 1.396, 14.288], [0.864, 3.758, 14.38], [7.442, 11.118, 14.542], [7.718, 8.495, 14.834], [4.18, 10.768, 14.966], [1.22, 1.019, 15.008], [2.682, 5.896, 15.003], [5.853, 3.248, 15.159], [4.79, 5.25, 16.097], [7.698, 5.56, 16.168], [1.558, 7.663, 16.149], [2.952, 3.122, 16.304], [6.097, 0.7, 16.353], [1.42, 10.378, 16.337], [6.314, 9.987, 16.334], [7.91, 2.741, 16.369], [3.142, 0.388, 16.375], [4.546, 7.969, 16.36], [5.9, 3.527, 17.62], [7.586, 8.283, 17.509], [1.105, 1.044, 17.595], [2.711, 5.901, 17.527], [4.32, 10.665, 17.585], [4.19, 1.486, 18.244], [5.784, 6.254, 18.158], [7.404, 11.065, 18.215], [0.956, 3.912, 18.172], [2.528, 8.657, 18.212], [2.389, 11.396, 19.504], [3.915, 4.228, 19.513], [5.588, 9.0, 19.482], [7.145, 1.804, 19.467], [0.72, 6.628, 19.494], [6.984, 4.597, 19.502], [0.571, 9.36, 19.515], [2.175, 2.182, 19.458], [3.778, 6.97, 19.452], [5.4, 11.776, 19.497], [4.188, 1.458, 20.757], [5.736, 6.309, 20.762], [7.387, 11.042, 20.785], [0.971, 3.9, 20.734], [2.582, 8.65, 20.807], [5.916, 3.477, 21.397], [7.52, 8.301, 21.474], [1.104, 1.054, 21.29], [2.699, 5.913, 21.425], [4.361, 10.647, 21.441]]}, "structure_relaxed_in_r2scan": {"lattice_angstrom": [[8.029, 0.0, 0.0], [0.0, 12.044, 0.0], [-3.579, -5.967, 38.892]], "species": ["Sc", "Sc", "Ni", "Sc", "Ni", "Ni", "Sc", "Ni", "Ni", "Sc", "Ga", "Ga", "Ga", "Ga", "Ga", "Ga", "Ga", "Ga", "Ga", "Ga", "Sc", "Sc", "Sc", "Sc", "Ni", "Ni", "Ni", "Sc", "Sc", "As", "As", "As", "As", "As", "As", "Al", "Al", "Al", "Al", "Al", "Al", "As", "As", "As", "As", "As", "As", "Ga", "Ga", "Ga", "Ga", "Ga", "Ga", "As", "As", "As", "As", "As", "As", "Al", "Al", "Al", "Al", "Al", "Al", "As", "As", "As", "As", "As", "As", "Ga", "Ga", "Ga", "Ga", "Ga", "Ga", "As", "As", "As", "As", "As", "As", "Al", "Al", "Al", "Al", "Al", "Al", "As", "As", "As", "As", "As", "As", "Ga", "Ga", "Ga", "Ga", "Ga", "Ga", "As", "As", "As", "As", "As", "As", "Al", "Al", "Al", "Al", "Al", "Al", "As", "As", "As", "As", "As", "As", "Ga", "Ga", "Ga", "Ga", "Ga", "Ga", "As", "Sc", "As", "As", "As", "As", "As", "Sc", "Sc", "Sc", "Ni", "Sc", "Sc", "Ni", "Ni", "Ni", "Ga", "Ga", "Ga", "Ga", "Ga", "Ga", "Ga", "Ga", "Ga", "Ga", "Ni", "Sc", "Ni", "Sc", "Sc", "Sc", "Ni", "Ni", "Ni", "Sc", "Ga", "Ga", "Ga", "Ga", "Ga", "Ga", "Ga", "Ga", "Ga", "Ga", "Sc", "Sc", "Sc", "Sc", "Sc", "Ni", "Ni", "Ni", "Ni", "Ni", "Ga", "Ga", "Ga", "Ga", "Ga", "Ga", "Ga", "Ga", "Ga", "Ga"], "cartesian_positions_angstrom": [[1.776, 6.705, -16.282], [3.264, 11.546, -16.285], [6.682, 6.262, -16.318], [6.512, 9.151, -16.317], [0.236, 11.145, -16.253], [3.471, 8.795, -16.261], [4.892, 4.255, -16.186], [5.063, 1.506, -16.182], [1.887, 3.941, -16.049], [8.076, 1.869, -16.095], [4.818, 7.193, -15.16], [1.442, 9.349, -14.919], [6.254, 11.759, -14.906], [3.105, 2.269, -14.777], [7.918, 4.694, -14.814], [7.685, 7.375, -14.47], [1.283, 12.04, -14.304], [4.509, 9.9, -14.308], [2.862, 5.134, -14.14], [6.032, 2.456, -14.132], [5.741, 5.604, -13.256], [3.251, 7.816, -13.141], [0.883, 2.755, -13.003], [4.08, 0.389, -12.987], [7.415, 0.577, -12.955], [4.195, 3.475, -12.895], [2.335, 10.324, -12.881], [7.336, 9.647, -12.884], [0.415, 5.997, -12.124], [1.534, 0.21, -11.595], [5.684, 7.794, -11.457], [6.285, 3.814, -11.404], [2.422, 4.203, -11.381], [5.958, 11.836, -11.284], [1.47, 8.324, -11.332], [2.07, 2.123, -9.995], [6.15, 1.851, -9.947], [6.011, 5.881, -9.945], [1.842, 10.292, -9.987], [5.904, 9.812, -9.923], [2.192, 6.207, -9.856], [0.061, 6.001, -8.582], [4.08, 1.988, -8.575], [3.883, 10.054, -8.563], [0.089, 1.986, -8.505], [7.927, 10.047, -8.494], [4.106, 6.032, -8.416], [0.016, 4.0, -7.118], [0.016, 8.027, -7.13], [4.0, 0.006, -7.122], [4.01, 3.963, -7.087], [7.999, 12.04, -7.067], [4.002, 8.081, -7.068], [5.989, 0.006, -5.664], [6.034, 4.013, -5.681], [6.037, 8.04, -5.681], [2.002, -0.007, -5.674], [2.006, 4.01, -5.668], [1.994, 8.023, -5.663], [6.022, 10.037, -4.256], [6.022, 2.007, -4.256], [6.022, 6.022, -4.256], [2.007, 10.037, -4.256], [2.007, 2.007, -4.256], [2.007, 6.022, -4.256], [0.0, 10.037, -2.844], [0.0, 2.007, -2.844], [0.0, 6.022, -2.844], [4.015, 10.037, -2.844], [4.015, 2.007, -2.844], [4.015, 6.022, -2.844], [0.0, 0.0, -1.422], [8.029, 4.015, -1.422], [8.029, 8.029, -1.422], [4.015, 12.044, -1.422], [4.015, 4.015, -1.422], [4.015, 8.029, -1.422], [6.022, 0.0, 0.0], [6.022, 4.015, 0.0], [6.022, 8.029, 0.0], [2.007, 0.0, 0.0], [2.007, 4.015, 0.0], [2.007, 8.029, 0.0], [6.022, 10.037, 1.411], [6.022, 2.007, 1.411], [6.022, 6.022, 1.411], [2.007, 10.037, 1.411], [2.007, 2.007, 1.411], [2.007, 6.022, 1.411], [0.0, 10.037, 2.822], [0.0, 2.007, 2.822], [0.0, 6.022, 2.822], [4.015, 10.037, 2.822], [4.015, 2.007, 2.822], [4.015, 6.022, 2.822], [0.0, 0.0, 4.245], [8.029, 4.015, 4.245], [8.029, 8.029, 4.245], [4.015, 12.044, 4.245], [4.015, 4.015, 4.245], [4.015, 8.029, 4.245], [6.024, 0.003, 5.677], [6.029, 4.028, 5.69], [6.042, 8.023, 5.673], [2.017, -0.004, 5.673], [2.005, 4.044, 5.675], [1.997, 7.984, 5.65], [2.008, 9.983, 7.03], [2.039, 2.033, 7.06], [6.068, 2.01, 7.095], [6.106, 10.034, 7.081], [6.042, 6.035, 7.126], [1.962, 6.029, 7.144], [4.039, 9.79, 8.381], [0.064, 2.052, 8.486], [4.047, 2.049, 8.478], [4.004, 6.027, 8.542], [0.078, 10.092, 8.518], [8.005, 6.051, 8.633], [3.885, 11.85, 9.565], [0.255, 0.115, 9.959], [3.987, 4.107, 10.015], [0.008, 3.979, 10.015], [7.866, 8.104, 10.011], [3.977, 7.921, 10.089], [6.059, 11.899, 11.054], [4.022, 1.573, 11.48], [6.061, 3.754, 11.508], [1.973, 4.004, 11.544], [1.954, 8.271, 11.588], [5.868, 7.972, 11.715], [1.621, 0.132, 12.081], [3.886, 10.343, 11.924], [7.778, 10.069, 12.147], [7.214, 1.709, 13.028], [2.064, 2.224, 13.136], [0.744, 6.331, 13.083], [4.022, 4.265, 13.32], [5.524, 11.779, 13.304], [6.796, 4.71, 13.531], [5.392, 9.059, 13.838], [5.764, 6.684, 14.178], [2.903, 8.408, 14.132], [4.1, 1.403, 14.287], [0.81, 3.774, 14.41], [7.373, 11.125, 14.593], [7.658, 8.518, 14.844], [4.183, 10.788, 14.961], [1.169, 1.014, 15.031], [2.679, 5.866, 14.994], [5.91, 3.253, 15.145], [4.77, 5.214, 16.07], [7.692, 5.608, 16.158], [1.554, 7.676, 16.075], [2.933, 3.101, 16.286], [6.06, 0.715, 16.35], [1.422, 10.373, 16.303], [6.263, 9.983, 16.374], [7.915, 2.718, 16.396], [3.116, 0.38, 16.345], [4.542, 7.988, 16.384], [5.89, 3.539, 17.601], [7.587, 8.295, 17.504], [1.107, 1.028, 17.621], [2.687, 5.911, 17.499], [4.273, 10.671, 17.589], [4.144, 1.471, 18.238], [5.769, 6.234, 18.151], [7.395, 11.071, 18.222], [0.931, 3.915, 18.171], [2.492, 8.654, 18.196], [2.36, 11.379, 19.527], [3.892, 4.212, 19.492], [5.566, 8.991, 19.452], [7.114, 1.801, 19.46], [0.689, 6.613, 19.507], [6.96, 4.586, 19.507], [0.538, 9.344, 19.516], [2.15, 2.175, 19.476], [3.761, 6.964, 19.41], [5.369, 11.767, 19.491], [4.174, 1.447, 20.752], [5.721, 6.311, 20.747], [7.346, 11.029, 20.79], [0.941, 3.888, 20.726], [2.572, 8.64, 20.78], [5.9, 3.482, 21.396], [7.492, 8.306, 21.479], [1.058, 1.041, 21.297], [2.698, 5.927, 21.386], [4.371, 10.636, 21.444]]}}], "notes_on_the_results": {"notes": ["the chemical potentials given are in the middle of the range that the two crystals allow; the search could add or remove atoms at those, as if from a reservoir, and the interface energy includes what that gained; had the two crystals been their only source, with pure elements left over, the same cells would give about 1.9 J/m², or less if those elements reacted in turn", "at electron barriers under 0.18 eV the Fermi level is inside r²SCAN's own conduction band, whose electrons may hold the barrier up", "in 1 of its 3 cells the two crystals have mixed, so the interface isn't abrupt: the barrier there is that of the mixed layer found, and not of the contact's own crystal and face, and the interface energy includes the heat of that reaction, as far as this thin cell and short search let it go"]}, "run_times": ["structure search with the learned potential PET-MAD, 3 runs (176 to 191 atoms): 674 to 1,304 s each on 16 vCPUs (AMD EPYC, Intel Xeon).", "r²SCAN relaxation in our DFT code, 2 runs (176 to 181 atoms): 278 to 388 s each on 16 vCPUs (AMD EPYC, Intel Xeon).", "r²SCAN single point in our DFT code (176 atoms): 264 s on 60 vCPUs (AMD EPYC).", "r²SCAN single point in our DFT code, 2 runs (181 to 191 atoms): 120 to 172 s each on 60 vCPUs (AMD EPYC).", "r²SCAN relaxation in our DFT code (191 atoms): 365 s on 60 vCPUs (Intel Xeon)."]}